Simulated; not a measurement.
{"formula": "Ti4ZnAl11", "space_group": "P4mm", "property": "Bader charges", "method": {"name": "r²SCAN, with Bader's analysis of the density", "program": "our DFT code", "known_error": "In our tests on over 100 crystals, our DFT code's and VASP's mean charges of an element differed by 0.01 e in the median, and by about 0.3 e at most, in perchlorates, where our DFT code's match a calculation with all the electrons."}, "notes": ["Sites are numbered by element in the order of the structure's list, and are given only where an element's atoms differ by 0.05 e or more.", "A Bader charge is not an oxidation state: in a salt it's usually smaller, and in an alloy it also counts how the atoms share the space.", "Our own script averages the atoms' charges, and gives any maximum of the density on a bond between two like atoms of a non-metal or metalloid to those atoms.", "Electrons between the atoms, as in an electride, count as an atom's unless the density has a maximum there."], "values": {"mean_charges_e": {"Ti": 0.92, "Zn": -0.79, "Al": -0.26}, "charges_of_unlike_sites_e": {"Ti1": 0.89, "Ti2": 0.89, "Ti3": 0.9, "Ti4": 1.0, "Al1": -0.3, "Al2": -0.27, "Al3": -0.23, "Al4": -0.4, "Al5": -0.26, "Al6": -0.23, "Al7": -0.16}, "mean_basin_volumes_Å3": {"Ti": 12.1, "Zn": 17.2, "Al": 16.6}}, "structure": {"cell": {"a": 3.883, "c": 16.435}, "sites": [["Ti", "1a", 0, 0, 0], ["Ti", "1a", 0, 0, 0.2374], ["Ti", "1b", 0.5, 0.5, 0.5016], ["Ti", "1b", 0.5, 0.5, 0.7373], ["Zn", "1a", 0, 0, 0.7416], ["Al", "1a", 0, 0, 0.4949], ["Al", "1b", 0.5, 0.5, 0.2438], ["Al", "1b", 0.5, 0.5, 0.9899], ["Al", "2c", 0.5, 0, 0.118], ["Al", "2c", 0.5, 0, 0.3695], ["Al", "2c", 0.5, 0, 0.6211], ["Al", "2c", 0.5, 0, 0.8654]], "relaxed_in": "r²SCAN", "starting_structure": "a calculated one from the Materials Project"}, "ground_state": {"method": "r²SCAN", "program": "our DFT code", "energy_above_hull_meV_per_atom": 15, "magnetic_order": "none"}, "run_times": {"this_property": ["Our DFT code, r²SCAN single point with Bader charges (16 atoms, 507 k-points): 16 s on 16 vCPUs (AMD EPYC)."]}}